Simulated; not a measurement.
{"formula": "TaFeIrGa", "space_group": "F-43m", "property": "optical response and colour of a metal", "method": {"name": "r²SCAN", "program": "dft", "known_error": "In our tests on 21 metals, its reflectance near 633 nm missed the measured one by 4 percentage points in the median, but by 19 to 28 in copper, TiN and AuAl₂, and in an earlier test by 38 in VN."}, "notes": ["The spectrum is that of independent particles, without local fields or spin–orbit coupling. The free electrons' damping isn't calculated, but taken as 0.1 eV. The transitions between bands are smeared by 0.1 eV, and their lifetimes, which would smooth peaks and dips, are left out.", "A reflectance is a flat surface's at normal incidence, and the colour is that of its mirror reflection in daylight. They and ε are means over polarisations. The film is free-standing and has that mean ε, and the sunlight is AM1.5G. The sphere is far smaller than the wavelength, and a value for a range is a mean over photon energy. The dip is the lowest clear local minimum from 390 to 750 nm, and its place is only rough.", "These are the figures of the magnetic order that is given, and can change much with that order. The plasma energy and colour can be far off if the moments are false. Its magnetic order, with its orbitals, has less symmetry than the structure, and so adds to any difference between polarisations. Domains, or warmth, would average that part out.", "The lowest plasmon is taken as the first energy at which ε₁ rises through zero with an ε₂ under 2, or under 5 if that zero is sharp. The strongest peak of energy loss can lie far higher. Over 8 eV ε₁ often grazes zero, so the plasmon can be many eV wide, and another zero could have counted. Its energy hasn't been tested against measurement.", "The remaining notes are on the crystal's structure and ground state.", "r²SCAN puts the magnetic metals Cr, Fe and Co too low in energy beside many of their compounds, so one that has been made can seem unstable, most of all where that element is among its competing phases.", "r²SCAN can give a metal moments that are too large, or that the real one lacks, and can choose the wrong order."], "caution": "The crystal's structure or ground state is in some doubt; see the notes after the results.", "values": {"unscreened_plasma_energy_of_free_electrons_eV": 2.95, "lowest_plasmon_eV": 16.74, "interband_onset_eV": null, "reflectance_percent": {"450 nm": 45, "550 nm": 47, "633 nm": 47, "650 nm": 47}, "permittivity_at_633_nm": {"ε1": 14, "ε2": 18}, "dip_in_reflectance": {"wavelength_nm": 460, "reflectance_percent": 45}, "interband_ε2": {"0.5 eV": 41, "0.75 eV": 32, "1 eV": 21, "1.25 eV": 19, "1.5 eV": 18, "2 eV": 18, "3 eV": 22, "5 eV": 14}, "colour_CIELAB": {"L*": 74, "a*": -1, "b*": 1, "C*": 1}, "sunlight_absorbed_by_an_opaque_piece_percent": 51, "daylight_through_a_10_nm_film_percent": 23, "width_of_hyperbolic_range_eV": null, "absorption_of_a_small_sphere_in_water_um2_per_um3": {"400 to 700 nm": 7.9, "700 to 1350 nm": 4.5}, "mean_interband_ε2_from_800_to_2500_nm": 26}, "structure": {"cell": {"a": 6.121}, "sites": [["Ta", "4a", 0, 0, 0], ["Fe", "4c", 0.25, 0.25, 0.25], ["Ir", "4d", 0.75, 0.75, 0.75], ["Ga", "4b", 0.5, 0.5, 0.5]], "relaxed_in": "r²SCAN", "starting_structure": "a calculated one from the Open Quantum Materials Database"}, "ground_state": {"method": "r²SCAN", "program": "dft", "energy_above_hull_meV_per_atom": 20, "magnetic_order": "antiferromagnetic"}, "notes_on_the_results": {"notes": ["The free electrons' plasma energy is 2.95 eV (3.0 along a, 3.0 along b and 2.8 along c). The mean ε₁ first rises through zero at 0.42 eV, but with an ε₂ of 48 that is too damped to count as a plasmon. The lowest zero that is sharp, or has little loss, is the plasmon at 16.74 eV.", "Up to 8 eV, the mean ε₂ of the transitions between bands has local peaks of 43 at 0.6 eV and 24 at 3.2 eV. It is already over 1 at 0.3 eV, the lowest energy that is looked at, so no onset is given. A clear window, in which it stays under 1 just above the plasmon, is looked for only where the plasmon lies under 5 eV.", "At 633 nm, depending on the polarisation, the reflectance runs from 44 to 49%, a contrast of 4 points by the unrounded values.", "Between 0.5 and 5 eV, a small sphere of it in water absorbs with its most prominent peak at 2.60 eV, where its cross-section for each volume is 9.7 μm² per μm³ and ε is 9.1 + 17i for the polarisation that absorbs most. By 5 eV that cross-section has risen further, to 39. The sphere's plasmon needs ε₁ near −3.5 and a small ε₂.", "From 3.80 eV to 4.14 eV, ε₁ is negative for one polarisation and positive for another, and that is the widest of several such stretches. But to count as hyperbolic it has to be larger in size than ε₂ in both, and no such range is 0.05 eV wide. Within that stretch it comes nearest at 3.90 eV, where ε is −1.9 + 21i along c and 1.7 + 19i along b.", "The order of its spins splits polarisations that the structure makes alike, so its contrast between polarisations and any hyperbolic range may owe something to that order, and aren't given as values.", "The remaining notes are on the crystal's structure and ground state.", "In its magnetic order, a distortion strains the crystal by up to 0.9%, which is averaged out in the structure that is given."]}, "run_times": {"this_property": ["r²SCAN single point with independent-particle optics (8 atoms, 768 k-points, 384-point k-mesh for the optics, 126 bands, k·p interpolation between the k-points, spin-polarised): 3.5 min on 4 vCPUs (AMD EPYC)."]}}